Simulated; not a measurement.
{"material": "amorphous SiO₂/largely crystalline HfO₂ with an oxide layer of 75% Al and 25% P", "family": "dipole layers between amorphous silica and largely crystalline hafnia", "design": {"dopant": "Al", "codopant": "P", "share": 25}, "added_cations_1e14_per_cm2": {"Al": 5.44, "P": 1.81}, "method": "Learned potentials made this structure. NEP89 quenched the two films, and PET-MAD relaxed them, and then, with every mass set to 25 u, melted the middle of the stack at 5000 K, held it at 3200 K for 4.5 ps, cooled it to 1400 K in 9 ps and then to 100 K, and relaxed it. r²SCAN at 500 eV (PAW, Γ point, dipole correction) then relaxed it for up to 12 steps, towards 0.12 eV/Å. Atoms tagged 0 stayed where the potentials put them, and those tagged 2 moved as one body. The undoped stacks' and crystalline oxides' values were calculated beforehand in the DFT code, with the same PAW files. A threshold shift is the vacuum step of a blank, which is the same stack with a layer of HfO₂, less this stack's. In trials with P alone, no chain of bonds joined the silica to the hafnia in 3 of 16 cells. The shift of such a cell is that of two separate faces with the oxide between them, and not of a bonded gate stack.", "check_against_measurements": "This method missed its check: for six elements, differences between mean shifts were 0.32 V off, where 0.25 was allowed and predicting no change gives 0.44. That supports a large change's direction, and not its size. The other quantities are unchecked. Measured with Al alone, in other stacks: +40 mV for each 10¹⁴/cm² (Suarez-Segovia et al., IEEE Electron Device Letters), and +0.12 V for 0.56 nm of its oxide (Zheng et al., IEEE Transactions on Electron Devices, 2022). No measured shift was compared for P.", "limits": "There is no silicon channel, gate metal or fixed charge, and the layer was put at the interface by hand. The potentials have no explicit long-range electrostatics. PET-MAD's energies favour large dipoles more than r²SCAN's do, so it probably exaggerates differences between layers. The slab's free faces can set its gap. The melt's height is fixed by an assumed volume for each oxide, which the added thickness mostly repeats.", "note": "This is one small glass. Its step scatters from glass to glass by 0.6 to 1.2 V, depending on the layer, so only the mean of many is a prediction. A state's shares are as the DFT code divides it among the atoms, and another division would give other shares.", "zero_of_the_shifts": "The blank only adds HfO₂ to HfO₂, which should shift nothing, yet its vacuum step lies 0.26 ± 0.05 V from that of the stack with no layer, for an unknown cause. So the zero of these shifts is unsure by about that much, and those from the blank were mostly more negative than the measured ones.", "threshold_shift_of_all_cells_V": {"mean": 0.041, "standard_error": 0.094, "cells": 127, "mean_from_the_stack_with_no_layer": 0.302}, "r2SCAN": {"vacuum_step_hafnia_less_silica_eV": -1.625, "slab_gap_eV": 4.375, "highest_filled_state_shares": {"O": 0.94, "Si": 0.0, "Hf": 0.05, "P": 0.0, "Al": 0.01}, "lowest_empty_state_shares": {"O": 0.39, "Si": 0.0, "Hf": 0.6, "P": 0.0, "Al": 0.0}, "threshold_shift_V": -0.002, "largest_force_left_eV_per_angstrom": 0.1, "dopants": {"Al": {"effective_coordination_number": 4.02, "oxygen_bond_angstrom": 1.787, "share_of_its_oxygens_on_Si": 0.26, "share_of_its_oxygens_on_Hf": 0.53}, "P": {"effective_coordination_number": 3.94, "oxygen_bond_angstrom": 1.541, "share_of_its_oxygens_on_Si": 0.12, "share_of_its_oxygens_on_Hf": 0.5}}, "Si_O_Si_bridges": 44, "oxygens_on_one_Si": 8, "O_O_bonds": 0}, "structure_from_the_learned_potentials": {"cell_angstrom": [10.5, 10.5, 29.0], "elements": "O O O Si O Si Si Si O O O O O O Si O Si Si O O O O O O Si O Si O O Si Si Si O Si O O O Si Si O O O O O O O O Si O O O Si O Si O O O O O O Si O Si O Si O Si O Si O Si O O O O O O O Hf O O O O O O Hf Hf Hf O Hf O Hf O O Hf O O O O O O O O O O Hf O O Hf O O O O Hf O Hf Hf O O O O Hf O Hf O O Hf O O O Hf Hf O O Hf Hf Hf Hf O Hf Hf O O Hf O O P O O O O O Al O O Al Al Al O O P O O O Al Al", "tags": "1010001111111110011110001100010101011111001110111010111000000010011100001121121121221222111112221212112112221122111122222121122111112122222122211111111111111111111111", "positions_angstrom": [[3.569, 9.133, 10.675], [4.009, 0.845, 5.758], [1.882, 2.018, 11.744], [4.506, 9.771, 5.873], [3.148, 3.468, 6.226], [2.521, 4.906, 6.822], [4.623, 6.033, 8.959], [9.251, 2.95, 9.226], [4.667, 0.669, 11.78], [3.784, 6.511, 10.241], [10.058, 2.828, 12.576], [8.557, 0.491, 13.674], [2.206, 4.634, 12.169], [8.147, 6.739, 12.295], [5.194, 1.689, 12.912], [4.399, 2.02, 8.118], [7.486, 9.611, 6.065], [4.761, 3.166, 9.275], [4.107, 2.904, 12.863], [3.504, 3.399, 10.262], [5.696, 8.855, 12.323], [7.993, 0.663, 5.924], [10.472, 0.589, 6.308], [8.596, 8.468, 5.65], [4.997, 9.715, 11.174], [5.979, 6.418, 13.788], [9.773, 7.464, 6.206], [3.448, 8.718, 5.162], [9.188, 4.302, 8.336], [2.932, 3.248, 11.767], [3.411, 1.947, 6.821], [7.172, 5.667, 13.03], [0.634, 7.739, 5.317], [0.304, 1.989, 11.393], [2.069, 1.305, 7.479], [10.102, 0.488, 11.392], [2.379, 7.343, 12.153], [9.57, 7.417, 11.919], [1.68, 6.025, 12.808], [8.318, 3.132, 10.508], [2.666, 6.396, 6.114], [0.243, 10.16, 8.704], [9.668, 8.021, 10.384], [5.507, 4.66, 9.0], [0.127, 6.263, 12.362], [9.349, 5.873, 6.134], [5.899, 9.809, 9.819], [9.855, 10.324, 12.872], [9.748, 8.73, 12.862], [8.902, 1.745, 8.202], [5.925, 2.522, 10.164], [9.834, 4.478, 6.847], [1.582, 7.91, 9.599], [6.915, 3.185, 11.253], [0.183, 2.643, 9.911], [1.863, 9.152, 7.002], [10.144, 7.732, 7.783], [6.03, 9.548, 5.292], [9.42, 3.087, 6.042], [0.948, 4.583, 6.996], [9.185, 1.55, 6.602], [3.348, 5.159, 8.18], [2.803, 7.732, 10.652], [7.209, 9.273, 7.628], [2.166, 7.961, 5.888], [6.702, 2.231, 12.543], [0.136, 8.511, 9.138], [6.668, 4.674, 11.852], [1.078, 0.036, 7.364], [4.611, 9.432, 7.471], [5.838, 8.989, 8.426], [5.655, 7.423, 8.814], [8.137, 0.685, 19.066], [3.696, 4.86, 16.301], [1.681, 4.337, 23.785], [2.719, 0.8, 19.257], [0.213, 2.846, 17.992], [4.12, 0.828, 23.835], [6.804, 2.44, 19.676], [5.494, 2.496, 18.1], [1.716, 2.59, 21.829], [8.21, 3.176, 18.402], [1.68, 0.837, 23.782], [6.933, 7.832, 23.786], [0.405, 0.855, 20.234], [5.558, 4.331, 22.312], [0.31, 4.334, 22.31], [8.226, 6.08, 23.41], [0.85, 4.353, 20.237], [4.921, 4.544, 18.009], [5.964, 4.304, 20.013], [1.719, 6.105, 19.578], [6.04, 6.235, 18.114], [4.123, 4.33, 23.836], [5.557, 0.829, 22.313], [9.371, 0.833, 23.838], [4.051, 9.85, 17.084], [1.718, 9.582, 21.828], [9.347, 8.851, 16.302], [9.374, 4.332, 23.836], [0.469, 9.621, 18.007], [8.322, 8.034, 19.861], [9.689, 2.585, 22.02], [2.045, 6.025, 14.378], [0.655, 7.749, 20.161], [8.224, 9.58, 23.411], [9.694, 9.585, 22.022], [4.441, 2.58, 22.022], [1.485, 2.486, 19.676], [3.218, 7.383, 16.854], [6.968, 6.083, 21.827], [9.692, 6.082, 22.016], [3.026, 3.336, 18.557], [1.959, 3.777, 16.67], [5.697, 7.937, 20.178], [10.156, 2.13, 14.383], [8.223, 2.582, 23.413], [4.443, 9.579, 22.02], [6.969, 9.576, 21.829], [6.932, 4.334, 23.783], [1.682, 7.831, 23.779], [3.91, 1.253, 17.742], [1.719, 6.079, 21.824], [7.34, 6.317, 19.75], [0.932, 5.329, 17.837], [4.443, 6.08, 22.02], [0.307, 0.836, 22.312], [5.79, 0.745, 20.19], [3.065, 8.445, 19.434], [2.795, 1.96, 16.373], [1.509, 9.584, 19.742], [8.897, 1.58, 17.471], [9.374, 7.83, 23.832], [8.954, 5.42, 19.341], [0.31, 7.831, 22.308], [5.561, 7.829, 22.313], [2.974, 6.079, 23.408], [2.973, 2.582, 23.411], [4.123, 7.829, 23.836], [7.106, 9.525, 19.738], [2.974, 9.578, 23.41], [6.966, 2.58, 21.83], [6.93, 0.831, 23.783], [4.588, 7.806, 18.385], [7.582, 0.446, 16.346], [0.808, 3.459, 15.155], [0.146, 9.66, 16.518], [7.955, 4.78, 14.233], [0.549, 0.465, 13.752], [10.331, 0.671, 16.235], [5.494, 0.966, 14.322], [6.489, 4.271, 16.28], [3.11, 8.915, 15.948], [8.49, 2.789, 15.626], [6.512, 8.869, 17.861], [7.072, 0.3, 14.609], [7.566, 9.158, 16.492], [9.747, 4.526, 18.097], [8.927, 5.034, 16.548], [1.361, 9.194, 15.723], [7.883, 4.282, 15.723], [4.017, 8.03, 14.668], [6.776, 9.008, 14.914], [3.666, 5.914, 19.022], [3.397, 6.39, 15.382], [5.61, 8.117, 13.867]]}, "structure_after_r2SCAN": {"cell_angstrom": [10.5, 10.5, 29.0], "elements": "O O O Si O Si Si Si O O O O O O Si O Si Si O O O O O O Si O Si O O Si Si Si O Si O O O Si Si O O O O O O O O Si O O O Si O Si O O O O O O Si O Si O Si O Si O Si O Si O O O O O O O Hf O O O O O O Hf Hf Hf O Hf O Hf O O Hf O O O O O O O O O O Hf O O Hf O O O O Hf O Hf Hf O O O O Hf O Hf O O Hf O O O Hf Hf O O Hf Hf Hf Hf O Hf Hf O O Hf O O P O O O O O Al O O Al Al Al O O P O O O Al Al", "tags": "1010001111111110011110001100010101011111001110111010111000000010011100001121121121221222111112221212112112221122111122222121122111112122222122211111111111111111111111", "positions_angstrom": [[3.566, 9.169, 10.668], [4.009, 0.845, 5.758], [1.936, 2.042, 11.7], [4.506, 9.771, 5.873], [3.148, 3.468, 6.226], [2.521, 4.906, 6.822], [4.627, 6.038, 8.949], [9.273, 2.95, 9.217], [4.687, 0.735, 11.734], [3.788, 6.534, 10.226], [10.125, 2.875, 12.52], [8.58, 0.524, 13.614], [2.211, 4.663, 12.149], [8.15, 6.812, 12.274], [5.21, 1.741, 12.879], [4.399, 2.02, 8.118], [7.486, 9.611, 6.065], [4.79, 3.18, 9.249], [4.13, 2.962, 12.849], [3.556, 3.449, 10.253], [5.696, 8.918, 12.299], [7.993, 0.663, 5.924], [10.472, 0.589, 6.308], [8.596, 8.468, 5.65], [4.992, 9.767, 11.147], [5.975, 6.461, 13.729], [9.773, 7.464, 6.206], [3.448, 8.718, 5.162], [9.188, 4.302, 8.336], [2.962, 3.292, 11.744], [3.411, 1.947, 6.821], [7.177, 5.724, 12.974], [0.634, 7.739, 5.317], [0.36, 2.012, 11.343], [2.069, 1.305, 7.479], [10.151, 0.521, 11.357], [2.385, 7.371, 12.131], [9.589, 7.456, 11.906], [1.682, 6.056, 12.783], [8.37, 3.13, 10.52], [2.666, 6.396, 6.114], [0.243, 10.16, 8.704], [9.677, 8.044, 10.372], [5.525, 4.677, 8.957], [0.127, 6.287, 12.35], [9.349, 5.873, 6.134], [5.901, 9.831, 9.802], [9.894, 10.363, 12.834], [9.809, 8.767, 12.842], [8.902, 1.745, 8.202], [5.973, 2.557, 10.129], [9.834, 4.478, 6.847], [1.593, 7.923, 9.578], [6.95, 3.222, 11.223], [0.229, 2.659, 9.859], [1.863, 9.152, 7.002], [10.144, 7.732, 7.783], [6.03, 9.548, 5.292], [9.42, 3.087, 6.042], [0.948, 4.583, 6.996], [9.185, 1.55, 6.602], [3.348, 5.159, 8.18], [2.812, 7.759, 10.631], [7.209, 9.273, 7.628], [2.166, 7.961, 5.888], [6.717, 2.292, 12.526], [0.143, 8.521, 9.127], [6.701, 4.725, 11.792], [1.078, 0.036, 7.364], [4.611, 9.432, 7.471], [5.838, 8.989, 8.426], [5.655, 7.423, 8.814], [8.139, 0.75, 18.979], [3.715, 4.937, 16.247], [1.706, 4.426, 23.72], [2.729, 0.876, 19.204], [0.24, 2.922, 17.924], [4.145, 0.917, 23.77], [6.828, 2.52, 19.602], [5.52, 2.57, 18.041], [1.741, 2.679, 21.763], [8.254, 3.251, 18.347], [1.705, 0.926, 23.716], [6.958, 7.92, 23.721], [0.418, 0.946, 20.166], [5.583, 4.42, 22.247], [0.334, 4.423, 22.244], [8.251, 6.169, 23.344], [0.866, 4.439, 20.171], [4.935, 4.616, 17.942], [5.994, 4.384, 19.951], [1.719, 6.204, 19.506], [6.043, 6.314, 18.055], [4.148, 4.419, 23.771], [5.582, 0.918, 22.248], [9.395, 0.922, 23.772], [4.034, 9.922, 17.049], [1.743, 9.671, 21.762], [9.362, 8.914, 16.255], [9.398, 4.421, 23.77], [0.514, 9.66, 17.938], [8.317, 8.113, 19.81], [9.714, 2.674, 21.954], [2.046, 6.068, 14.355], [0.65, 7.837, 20.106], [8.249, 9.669, 23.346], [9.719, 9.674, 21.957], [4.466, 2.669, 21.957], [1.505, 2.573, 19.608], [3.198, 7.457, 16.809], [6.993, 6.172, 21.761], [9.717, 6.171, 21.951], [3.054, 3.398, 18.492], [1.969, 3.845, 16.6], [5.697, 8.023, 20.114], [10.16, 2.189, 14.322], [8.248, 2.671, 23.347], [4.467, 9.668, 21.954], [6.994, 9.665, 21.764], [6.957, 4.423, 23.717], [1.707, 7.92, 23.714], [3.923, 1.331, 17.694], [1.744, 6.168, 21.758], [7.347, 6.395, 19.684], [0.945, 5.403, 17.776], [4.468, 6.169, 21.954], [0.332, 0.924, 22.247], [5.808, 0.83, 20.129], [3.06, 8.496, 19.397], [2.81, 2.032, 16.324], [1.525, 9.667, 19.679], [8.914, 1.652, 17.397], [9.399, 7.919, 23.767], [8.959, 5.505, 19.266], [0.334, 7.92, 22.242], [5.586, 7.918, 22.247], [2.998, 6.168, 23.343], [2.997, 2.67, 23.346], [4.147, 7.918, 23.771], [7.111, 9.606, 19.668], [2.999, 9.667, 23.345], [6.991, 2.669, 21.764], [6.954, 0.92, 23.717], [4.58, 7.873, 18.334], [7.612, 0.504, 16.265], [0.79, 3.524, 15.119], [0.163, 9.717, 16.458], [7.972, 4.848, 14.174], [0.572, 0.533, 13.716], [10.362, 0.733, 16.197], [5.509, 1.0, 14.279], [6.508, 4.359, 16.22], [3.112, 8.986, 15.897], [8.486, 2.858, 15.562], [6.512, 8.953, 17.798], [7.091, 0.336, 14.535], [7.581, 9.221, 16.433], [9.759, 4.597, 18.036], [8.948, 5.101, 16.479], [1.365, 9.248, 15.647], [7.899, 4.352, 15.66], [4.037, 8.086, 14.639], [6.799, 9.048, 14.858], [3.669, 5.982, 18.956], [3.392, 6.464, 15.345], [5.62, 8.162, 13.827]]}, "run_times": ["melt and quench of 2 cells with the learned potential PET-MAD, 64 runs (166 atoms): 2,057 to 5,194 s each on 4 vCPUs (AMD EPYC, Intel Xeon).", "r²SCAN relaxation, 127 runs (166 atoms): 99 to 726 s each on 16 vCPUs (AMD EPYC, Intel Xeon).", "HSE06 single point, 4 runs (166 atoms): 439 to 823 s each on 16 vCPUs (AMD EPYC, Intel Xeon)."]}